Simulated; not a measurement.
{"formula": "Sr2CoWO6", "space_group": "P2_1/c", "property": "altermagnetism and spin splitting", "method": {"name": "r²SCAN+U (U = 2.3 eV on Co and 3 eV on W)", "program": "dft", "known_error": "Its classing of a given order agreed with a second analysis for all 137 antiferromagnets in our tests, so it is as sure as the calculated order and structure."}, "notes": ["In the calculated order, spins are opposed in half of the Co–Co pairs at 5.61 Å and in all at 7.93 Å. The real crystal's pattern can be another.", "The values leave out spin–orbit coupling.", "The remaining notes are on the crystal's structure and ground state.", "In our tests on oxides, the gap in r²SCAN with a U missed measured ones by 0.5 eV on average, and was about as often too wide as too narrow.", "r²SCAN+U can choose the wrong magnetic order, or give one to a crystal that really has none."], "values": {"is_altermagnet": false, "largest_spin_moment_within_a_sphere_μB": 2.62, "best_other_order_less_best_altermagnet_meV_per_magnetic_atom": -8.2}, "measured": ["Measured: ordered moment 2.35 μB (powder, for Co, 4 K, neutron diffraction)."], "structure": {"cell": {"a": 5.621, "b": 5.612, "c": 9.708, "beta": 125.27}, "sites": [["Sr", "4e", 0.253, 0.0199, 0.7499], ["Co", "2a", 0, 0, 0], ["W", "2d", 0.5, 0, 0.5], ["O", "4e", 0.208, 0.0077, 0.2609], ["O", "4e", 0.2645, 0.7162, 0.0266], ["O", "4e", 0.3146, 0.2363, 0.0284]], "relaxed_in": "r²SCAN+U (U = 2.3 eV on Co and 3 eV on W)", "starting_structure": "a measured one from the Crystallography Open Database"}, "ground_state": {"method": "r²SCAN+U", "program": "dft", "energy_above_hull_meV_per_atom": 0, "magnetic_order": "antiferromagnetic"}, "notes_on_the_results": {"notes": ["It isn't an altermagnet, since a translation takes one spin's atoms to the other's, which makes the two spins' bands the same at every k-point. Of the orders that were searched, the best altermagnet lies 8.2 meV per Co higher. That compares the best order of each sort on the structure and k-points of the search's rougher runs, and so leaves out what each gains by relaxing."]}}